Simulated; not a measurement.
{"formula": "TiFeCoGa", "space_group": "F-43m", "property": "piezoelectric response", "method": {"name": "r²SCAN, from the Berry phases and stresses of strained cells, the Born charges and the vibrations at Γ, at 0 K", "program": "dft", "known_error": "In our tests of r²SCAN on three crystals like wurtzite, d₃₃ was 2 to 20% from the measured one, and a soft crystal's coefficients, or those whose electrons' and atoms' parts largely cancel, can be much further off."}, "notes": ["The remaining notes are on the crystal's structure and ground state.", "r²SCAN puts the magnetic metals Cr, Fe and Co too low in energy beside many of their compounds, so one that has been made can seem unstable, most of all where that element is among its competing phases.", "In an intermetallic compound, boride, carbide or silicide of a transition metal, the gap in r²SCAN can be too wide as well as too narrow."], "caution": "Some of these results are doubtful; see the notes after them.", "values": {"largest_longitudinal_e_C_per_m2": null, "largest_longitudinal_d_pC_per_N": null, "largest_shear_d_pC_per_N": null, "size_of_hydrostatic_d_pC_per_N": null, "largest_longitudinal_g_mV_m_per_N": null, "largest_thickness_coupling_k2_percent": null, "largest_shear_thickness_coupling_k2_percent": null, "largest_clamped_film_e31f_C_per_m2": null, "largest_harvesting_figure_GPa": null, "e_C_per_m2": null, "d_pC_per_N": null}, "structure": {"cell": {"a": 5.758}, "sites": [["Ti", "4a", 0, 0, 0], ["Fe", "4c", 0.25, 0.25, 0.25], ["Co", "4d", 0.75, 0.75, 0.75], ["Ga", "4b", 0.5, 0.5, 0.5]], "relaxed_in": "r²SCAN", "starting_structure": "a calculated one from the Materials Project"}, "ground_state": {"method": "r²SCAN", "program": "dft", "energy_above_hull_meV_per_atom": 43, "magnetic_order": "none"}, "notes_on_the_results": {"notes": ["No reliable coefficients were found. A strained cell's Berry phase couldn't be found, as happens where a gap nearly closes.", "Its numbers would have been too unsure to count in any case. In r²SCAN the gap is only 0.09 eV, under our limit of 0.1 eV, below which the response to a field may not be converged."]}, "run_times": {"this_property": ["r²SCAN DFPT Γ-point phonons, permittivity and Born charges with their ground state (4 atoms, 9×9×9 k-mesh, 31×31×31 k-mesh for the density and further k-points of its own for the field's response): 1.7 min on 4 vCPUs (Intel Xeon).", "r²SCAN single point with Berry-phase polarisation (4 atoms, 11×11×11 k-mesh): 20 s on 4 vCPUs (AMD EPYC).", "r²SCAN single point with Berry-phase polarisation, stopped by an error, 2 runs (4 atoms, 11×11×11 k-mesh): 10 to 12 s each on 16 vCPUs (AMD EPYC).", "Together these used 14 vCPU-minutes."]}}